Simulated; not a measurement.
{"formula": "CsCaUBr6", "space_group": "P-31c", "property": "refractive index and optical absorption", "method": {"name": "r²SCAN+U by independent particles, moved to HSE06's gap, without excitons, local fields, phonons or spin–orbit coupling", "program": "dft", "known_error": "We have no test on magnets, and in our tests on 54 other crystals with direct gaps over 1.2 eV, it missed the refractive index measured below the gap by 3% on average."}, "notes": ["In a magnet one shift for all transitions is crude, and those within an ion's own shell, which colour many such crystals, are missing. With uranium, spin–orbit coupling could lower the edge by anything from almost nothing to about 1.2 eV, and no value from this spectrum is corrected for that. If p, d or f levels of uranium form a band edge, spin–orbit coupling mixes them, which can brighten a weak or forbidden transition, though not one that parity forbids. r²SCAN+U misplaces the f levels of uranium, so the transitions from or to them are unreliable.", "Spin–orbit coupling, which is left out, splits a partly filled f shell, and may change the gap and this spectrum markedly.", "The onsets share the error of HSE06's gap. We have no test on such magnets, and in our tests on four magnetic dioxides of actinides HSE06 missed the measured gap by 0.3 eV on average.", "The remaining notes are on the crystal's structure and ground state.", "The ground state's moments on uranium are the spins alone, without the orbital moments that spin–orbit coupling brings. The real moments on uranium, and their order, may be quite different, or they may vanish.", "In our tests on UO₂, CeO₂ and CeF₃, the gap in r²SCAN+U was about 1 to 3 eV too narrow (against the measured gaps in Chen and Kaltsoyannis, J. Phys. Chem. C 126, 11426, 2022; Lukens et al., Chemical Science, 2023; and Itoh et al., Journal of Luminescence, 2009).", "With spin–orbit coupling a gap in r²SCAN+U is usually too narrow, so it needn't be nearer the real one than the gap without.", "r²SCAN+U can choose the wrong magnetic order, or give one to a crystal that really has none."], "caution": "The crystal's structure or ground state is in some doubt; see the notes after the results.", "structure": {"cell": {"a": 7.603, "c": 15.798}, "sites": [["Cs", "2b", 0, 0, 0], ["Ca", "2c", "1/3", "2/3", 0.25], ["U", "2d", "2/3", "1/3", 0.25], ["Br", "12i", 0.0029, 0.3774, 0.1441]], "relaxed_in": "r²SCAN+U (U = 1 eV on uranium)", "starting_structure": "a calculated one from the Alexandria database"}, "values": {"refractive_index_at_long_wavelengths": 1.68, "electronic_permittivity": 2.81, "refractive_index_at_589_nm": 1.71, "refractive_index_at_589_nm_by_polarisation": {"across c": 1.72, "along c": 1.7}, "birefringence_at_long_wavelengths": 0.013, "birefringence_at_589_nm": 0.016, "abbe_number": 23, "onset_of_direct_absorption_at_1_per_μm_eV": 3.34, "onset_above_band_gap_eV": 0.0, "onset_of_direct_absorption_at_10_per_μm_eV": 3.63, "direct_absorption_at_589_nm_per_μm": 0, "efficiency_of_an_ideal_solar_cell_0.5_μm_thick_by_direct_absorption_percent": 1.7}, "ground_state": {"method": "r²SCAN+U", "program": "dft", "energy_above_hull_meV_per_atom": 22, "magnetic_order": "ferromagnetic", "kind_of_order_is_decided_in_this_method": false}, "notes_on_the_results": {"notes": ["Every transition is moved up by 0.79 eV, which makes the least direct gap 3.34 eV, as in HSE06. That is also its band gap, to within 0.02 eV.", "The transition across r²SCAN+U's least direct gap, at M, is weak: its Kane energy 2|p|²/m is 0.07 eV, as a mean over polarisations (0.08 across c and 0.06 along c). Several states lie at each end, and the Kane energy is summed over those at one end. The first transition at that point whose mean Kane energy is 1 eV or more lies 2.88 eV higher.", "Up to 10 eV, the mean ε₂, smoothed by 0.1 eV, has peaks of 0.97 at 3.8 eV, 3.4 at 7.0 eV, 3.6 at 7.7 eV and 3.9 at 9.0 eV.", "The remaining notes are on the crystal's structure and ground state.", "The magnetic order is undecided, since the lowest states are too close to rank with confidence. The spins lie 7.6 Å or more apart and hardly couple, so they would be paramagnetic at all but the lowest temperatures."]}, "run_times": {"this_property": ["HSE06 single point with band energies, 2 runs (18 atoms, 12 k-points, bands at 3 k-points, spin-polarised): 6.5 to 7.7 min each on 32 vCPUs (Intel Xeon).", "PBEsol+U single point, 7 runs (18 atoms, 4 k-points, spin-polarised): 19 s to 4.5 min each on 4 vCPUs (Intel Xeon), summing to 20 min.", "PBEsol+U search for the lowest filling of the orbitals (18 atoms, 4 k-points, spin-polarised, light settings): 8.8 min on 4 vCPUs (Intel Xeon).", "r²SCAN+U single point with independent-particle optics, 2 runs (18 atoms, 75 k-points, spin-polarised): 66 s (1 k-point for the optics, 84 empty bands) and 19 min (164 empty bands, k·p interpolation between the k-points) on 16 vCPUs (Intel Xeon).", "Together these used 15 vCPU-hours."]}}